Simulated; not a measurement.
{"formula": "Pd2Si", "space_group": "P-62m", "property": "sound speeds, the Debye temperature, and rough estimates of the thermal conductivity", "method": {"name": "Christoffel's equation for sound, starting from the crystal as relaxed in rev-vdW-DF2", "program": "VASP 6.6.1", "run_in": "rev-vdW-DF2", "by_quantity": ["Debye temperature, longitudinal speed of sound, transverse speed of sound: rev-vdW-DF2, from the elastic constants"], "in_general": "The elastic constants, from strained cells in the ground state's own method, give the speeds and the Debye temperature. Cahill's model gives the conductivity of a glass, and Slack's formula a rough one for the crystal, with no scattering calculated and the anharmonicity guessed from Poisson's ratio. In our test on 51 measured crystals, with r²SCAN's elastic constants, Slack's was typically off by a factor of 2.6, either way. The ground state's own program gives the stresses. Our own scripts fit the elastic constants to them, and apply the published formulas."}, "structure": {"cell": {"a": 6.489, "c": 3.514}, "sites": [["Pd", "3f", 0.394, 0, 0], ["Pd", "3g", 0.7352, 0, 0.5], ["Si", "1a", 0, 0, 0], ["Si", "2d", "1/3", "2/3", 0.5]], "relaxed_in": "rev-vdW-DF2", "starting_structure": "a measured one from the Crystallography Open Database"}, "values": {"longitudinal_sound_speed_of_a_polycrystal_in_km/s": 5.22, "shear_sound_speed_of_a_polycrystal_in_km/s": 2.35, "Debye_mean_of_the_sound_speeds_in_km/s": 2.58, "highest_sound_speed_in_any_direction_in_km/s": 5.59, "lowest_sound_speed_in_any_direction_in_km/s": 1.75, "acoustic_impedance_of_a_polycrystal_in_MRayl": 48.9, "Debye_temperature_from_the_elastic_constants_in_K": 317, "least_lattice_thermal_conductivity_at_300_K_by_Cahill's_model_in_W/(m_K)": 0.84, "lattice_thermal_conductivity_at_300_K_by_Slack's_formula_in_W/(m_K)": null}, "notes_on_the_results": {"notes": ["Sound, from the elastic constants by VASP's rev-vdW-DF2: in a polycrystal 5.22 km/s lengthwise and 2.35 in shear, from a bulk modulus of 186 GPa, a shear modulus of 51.8 GPa and a density of 9.37 g/cm³. Its acoustic impedance is 48.9 MRayl.", "The three waves' speeds in km/s are 5.11, 3.24 and 1.97 along a; 4.63, 3.24 and 3.24 along c. Over all directions they range from 1.75 to 5.59.", "Debye temperature: 317 K, from a mean speed of 2.58 km/s, which is over the single crystal's directions and weights the slowest waves most.", "Cahill's model gives 0.84 W/(m K) at 300 K for the conductivity that its lattice would have as a glass, which is roughly the least that it could have.", "In rev-vdW-DF2 it is a metal, whose electrons carry and scatter heat, so Slack's estimate is left out."]}, "run_times": {"this_calculation": ["The learned potential PET-OMat, finite-difference Hessian to precondition DFT's relaxation, 4 runs (9 atoms): 8 to 9 s each on 4 vCPUs (AMD EPYC), summing to 35 s.", "VASP, rev-vdW-DF2 relaxation in a fixed cell for the elastic constants, 4 runs (9 atoms, 1,296 k-points): from 3.4 min (2 steps) to 26 min (4 steps) on 16 vCPUs, summing to 56 min.", "Together these used 15 vCPU-hours."]}}